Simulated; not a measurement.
{"formula": "UCrP", "space_group": "P2_1/m", "property": "plasma frequency and Fermi velocity", "method": {"name": "r²SCAN", "program": "The DFT code and BoltzTraP2 26.3.1", "known_error": "In our tests on 28 metals, its plasma frequencies missed the measured ones by 13% in the median and were mostly too high, most of all in the magnets Fe and FeSn, at 1.7 and 2.6 times the measured."}, "notes": ["BoltzTraP2 interpolated the bands from 816 irreducible k-points. The sums over the Fermi surface are at 300 K, without spin–orbit coupling. The plasma frequency is Drude's, unscreened. All electrons are taken to have one mean free path λ, which isn't calculated. Correlations that make electrons heavier are left out.", "In reality an actinide's 5f bands are much changed by spin–orbit coupling and by correlation, which are left out, so these figures are only a rough guide wherever those bands reach the Fermi level.", "These are the figures of the magnetic order that is given, and can change much with that order.", "The remaining notes are on the crystal's structure and ground state.", "r²SCAN puts the magnetic metals Cr, Fe and Co too low in energy beside many of their compounds, so one that has been made can seem unstable, most of all where that element is among its competing phases.", "DFT can miss strong correlation in the 5f bands of uranium, so the real states at the Fermi level may be quite different.", "r²SCAN can give a metal moments that are too large, or that the real one lacks, and can choose the wrong order.", "r²SCAN's large moments on Cr made several metals' volumes over 5% too large in our tests."], "structure": {"cell": {"a": 3.773, "b": 3.691, "c": 7.026, "beta": 97.68}, "sites": [["U", "2e", 0.1533, 0.25, 0.1053], ["Cr", "2e", 0.7535, 0.25, 0.5009], ["P", "2e", 0.3128, 0.25, 0.7237]], "relaxed_in": "r²SCAN", "starting_structure": "a calculated one from the Alexandria database"}, "values": {"plasma_frequency_eV": 1.93, "rms_fermi_velocity_1e5_m_per_s": 1.89, "resistivity_times_mean_free_path_1e-16_ohm_m2": 26.0, "lowest_plasma_frequency_eV": 1.27, "highest_plasma_frequency_eV": 2.32, "resistivity_times_mean_free_path_along_best_axis_1e-16_ohm_m2": 18.3, "resistivity_times_mean_free_path_along_worst_axis_1e-16_ohm_m2": 58.8}, "ground_state": {"method": "r²SCAN", "program": "dft", "energy_above_hull_meV_per_atom": 195, "magnetic_order": "antiferromagnetic"}, "notes_on_the_results": {"notes": ["The plasma frequency is 2.32 eV along b, 2.06 at 9° from the normal to the bc plane and 1.27 at 9° from c, with a root mean square of 1.93. On their own k-mesh, these sums have 0.65 states per eV and atom at the Fermi level.", "The resistivity times λ is 18.3 × 10⁻¹⁶ Ω m² along b, 22.8 at 6° from the normal to the bc plane and 58.8 at 6° from c, with a harmonic mean of 26.0.", "The remaining notes are on the crystal's structure and ground state.", "The crystal's relaxation began in space group P-1 with 6 atoms in the primitive cell, and ended within 0.03 Å of the higher symmetry of space group P2_1/m."]}, "run_times": {"this_property": ["r²SCAN single point with band energies, 6 runs (12 atoms, 462 k-points, spin-polarised): from 78 s (bands at 110 k-points) to 5.5 min (bands at 320 k-points) on 16 vCPUs (Intel Xeon), summing to 16 min.", "BoltzTraP2, band interpolation and Boltzmann transport, 3 runs (12 atoms, 18 bands): from 5 s (110 irreducible k-points) to 6 s (816 irreducible k-points) on 4 vCPUs (AMD EPYC), summing to 17 s.", "Together these used 4.2 vCPU-hours."]}}